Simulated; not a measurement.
{"formula": "LaAuSi", "space_group": "Immm", "property": "relaxed structure and formation energy", "method": {"name": "r²SCAN", "program": "our DFT code", "known_error": "On alloys and other crystals with few anions or none in our tests, it missed measured formation enthalpies by 0.05 eV per atom and volumes by 1.5% on average. Its competing phases and elements may have used any of our builds. Put on one zero, their energies agreed within 0.13 meV per atom in nine of ten, but about one magnetic run in fifty ended in another state."}, "notes": ["A learned potential took the relaxation's first steps, and DFT finished it. No distortion of lower symmetry was looked for, except any that an order of spins or orbitals brings, so the crystal may be unstable against one.", "The values with spin–orbit coupling rest on a further run, with no atom moved. All the others leave it out. In our tests on six compounds, our DFT code and VASP differed by 0.01 eV per atom on average in the coupling's effect on the formation energy.", "The hull is built from a list of measured and predicted phases of these elements, in the same method. Most of those were relaxed by a learned potential and then loosely by DFT, which in a few left the potential's cell as it was.", "In our tests the cohesive energies of 22 transition metals missed by 0.4 eV per atom on average, and a compound carries its elements' errors in proportion.", "The states at the Fermi level are averaged over about 0.1 eV.", "The formation energy is relative to double hcp La, fcc Au and diamond Si."], "caution": "Some of these results are doubtful; see the notes after them.", "values": {"formation_energy_eV_per_atom": -0.926, "energy_above_hull_meV_per_atom": 14, "cohesive_energy_eV_per_atom": 4.93, "band_gap_eV": 0.0, "states_at_fermi_level_per_eV_per_atom": 0.28, "unenhanced_sommerfeld_coefficient_mJ_per_K2_per_mol_of_atoms": 0.66, "density_g_per_cm3": 8.63, "volume_Å3_per_atom": 23.34, "magnetic_order": "none", "formation_energy_with_spin_orbit_eV_per_atom": -0.951, "band_gap_with_spin_orbit_eV": 0.0, "states_at_fermi_level_with_spin_orbit_per_eV_per_atom": 0.27, "dimensions_of_bonding": 3, "is_polar": false, "nearest_neighbours_Å": {"Si–Si": 2.38, "Au–Si": 2.49, "La–Au": 3.27}, "neighbours": {"La": "6 Au (2 at 3.27 and 4 at 3.28 Å), 6 Si (2 at 3.31 and 4 at 3.32 Å) and 1 La at 4.00 Å", "Au": "2 Si at 2.49 Å (121° apart), 1 Au at 2.83 Å and 6 La (2 at 3.27 and 4 at 3.28 Å)", "Si": "1 Si at 2.38 Å, 2 Au at 2.49 Å and 6 La (2 at 3.31 and 4 at 3.32 Å)"}, "lowest_mixture_of_other_formulas": [{"formula": "La3Au2Si4", "space_group": "C2/m", "share_of_atoms": 0.5, "formation_energy_eV_per_atom": -0.917, "structure_is_from": "Alexandria"}, {"formula": "La3Au4Si2", "space_group": "C2/m", "share_of_atoms": 0.5, "formation_energy_eV_per_atom": -0.915, "structure_is_from": "Alexandria"}], "energy_above_that_mixture_meV_per_atom": -10}, "structure": {"cell": {"a": 4.346, "b": 7.654, "c": 8.42}, "sites": [["La", "4i", 0, 0, 0.2623], ["Au", "4g", 0, 0.3154, 0], ["Si", "4h", 0, 0.3447, 0.5]], "relaxed_in": "r²SCAN", "before_relaxation": {"source": "a calculated one from the Alexandria database", "space_group": "Immm", "cell": {"a": 4.374, "b": 7.685, "c": 8.361}, "sites": [["La", "4i", 0, 0, 0.2615], ["Au", "4g", 0, 0.3153, 0], ["Si", "4h", 0, 0.3454, 0.5]]}}, "notes_on_the_results": {"notes": ["The crystal lies 14 meV per atom above another structure of this formula, one built by analogy with a form of YAuSi, in space group P6_3/mmc. That structure has a formation energy of −0.940 eV per atom and 23.5 Å³ per atom, and is listed with 6 atoms in its primitive cell. On its own mesh of k-points, that structure's gap is zero in r²SCAN.", "No lower state came from starting with parallel spins.", "Its electrons could fill whole bands, but these overlap the next by at least 0.72 eV."]}, "run_times": {"relaxation_and_ground_state": ["The learned potential PET-MAD, first guess at the structure, which DFT may not use (6 atoms): 13 s on 4 vCPUs (AMD EPYC).", "Our DFT code, r²SCAN single point, 5 runs (6 atoms): from 7 s (256 k-points, light settings) to 17 s (256 k-points, spin-polarised, light settings) on 4 vCPUs (Intel Xeon), summing to 62 s.", "Our DFT code, r²SCAN relaxation (6 atoms, 288 k-points, 6 steps): 16 s on 4 vCPUs (Intel Xeon).", "Our DFT code, r²SCAN relaxation (6 atoms, 720 k-points, 4 steps): 17 s on 16 vCPUs (Intel Xeon).", "Our DFT code, r²SCAN single point with band energies, 2 runs (6 atoms, 375 k-points): 6 s (bands at 282 k-points) and 15 s (bands at 862 k-points) on 16 vCPUs (AMD EPYC).", "Our DFT code, r²SCAN single point with band energies, 2 runs (6 atoms, 375 k-points): 12 s (bands at 11 k-points) and 17 s (bands at 23 k-points) on 4 vCPUs (Intel Xeon).", "Our DFT code, r²SCAN single point with density of states (6 atoms, 144 k-points, 1,152-point k-mesh for the density of states): 22 s on 4 vCPUs (Intel Xeon).", "Our DFT code, r²SCAN+SOC single point with density of states (6 atoms, 144 k-points, 1,152-point k-mesh for the density of states): 28 s on 16 vCPUs (Intel Xeon).", "Together these used 27 vCPU-minutes."]}}